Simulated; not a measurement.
{"formula": "YHfRu2", "space_group": "P4/mmm", "property": "plasma frequency and Fermi velocity", "method": {"name": "r²SCAN", "program": "The DFT code and BoltzTraP2 26.3.1", "known_error": "In our tests on 28 metals, its plasma frequencies missed the measured ones by 13% in the median and were mostly too high, most of all in the magnets Fe and FeSn, at 1.7 and 2.6 times the measured."}, "notes": ["BoltzTraP2 interpolated the bands from 270 irreducible k-points. The sums over the Fermi surface are at 300 K, without spin–orbit coupling. The plasma frequency is Drude's, unscreened. All electrons are taken to have one mean free path λ, which isn't calculated. Correlations that make electrons heavier are left out."], "caution": "The crystal's structure or ground state is in some doubt; see the notes after the results.", "structure": {"cell": {"a": 4.68, "c": 3.29}, "sites": [["Y", "1a", 0, 0, 0], ["Hf", "1c", 0.5, 0.5, 0], ["Ru", "2e", 0, 0.5, 0.5]], "relaxed_in": "r²SCAN", "starting_structure": "a calculated one from the Alexandria database"}, "values": {"plasma_frequency_eV": 6.02, "rms_fermi_velocity_1e5_m_per_s": 8.18, "resistivity_times_mean_free_path_1e-16_ohm_m2": 11.2, "lowest_plasma_frequency_eV": 5.89, "highest_plasma_frequency_eV": 6.27, "resistivity_times_mean_free_path_along_best_axis_1e-16_ohm_m2": 10.3, "resistivity_times_mean_free_path_along_worst_axis_1e-16_ohm_m2": 11.8}, "ground_state": {"method": "r²SCAN", "program": "dft", "energy_above_hull_meV_per_atom": 60, "magnetic_order": "none"}, "notes_on_the_results": {"notes": ["The plasma frequency is 5.89 eV in the ab plane and 6.27 along c, with a root mean square of 6.02. On their own k-mesh, these sums have 0.37 states per eV and atom at the Fermi level.", "The resistivity times λ is 11.8 × 10⁻¹⁶ Ω m² in the ab plane and 10.3 along c, with a harmonic mean of 11.2.", "The remaining notes are on the crystal's structure and ground state.", "Another structure of this formula, one from Alexandria in space group P4/mmm too but with its atoms arranged differently, lies 54 meV per atom below the crystal."]}, "run_times": {"this_property": ["r²SCAN single point with band energies, 3 runs (4 atoms, 588 k-points): from 12 s (bands at 270 k-points) to 17 s (bands at 110 k-points) on 4 vCPUs (Intel Xeon), summing to 45 s.", "BoltzTraP2, band interpolation and Boltzmann transport, 2 runs (4 atoms, 5 bands): 12 s (110 irreducible k-points) and 12 s (270 irreducible k-points) on 4 vCPUs (Intel Xeon).", "Together these used 4.6 vCPU-minutes."]}}